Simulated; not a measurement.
{"series": "Permittivity and gap: perovskite CaTiO₃ with 1 M for Ca and 1 Ta for Ti in 8 formula units, with its cations in a quasi-random order, stress-free", "what_changes": "M", "about": "These values are gathered from the members' own records, and the series may have further members that aren't given here. A pair of members is compared in the methods that have both. The methods disagree on it if two put it in opposite orders, each by more than any stated margin, and it's otherwise too close to tell if one is within that margin. Signs are counted likewise. A percentage is null where the mean size is within the margin. Agreement between methods doesn't show that they're right.", "quantities": [{"quantity": "1000 over the mean static permittivity", "methods_and_checks": ["DFT in VASP at 0 K, in small ordered cells, from structures that the learned potential PET-MAD proposed. Each functional has its own relaxations. A ferroelectric cell's permittivity is that of one frozen domain. So a dopant or strain that makes it more polar can lower it here, and yet raise it at room temperature, by bringing the Curie point nearer. No such permittivity has a check against measurements. Of the checks against measurements that bear on such cells, r²SCAN+rVV10 passed 2 and missed 3, as the members' records say. It missed the check of changes with doping and alloying. A doped cell is one arrangement in one shape of cell, either of which can decide the sign of a change. Undoped CaTiO₃'s permittivity in r²SCAN+rVV10 is about 290 to 590 along its axes, against a measured 170 at room temperature (quoted by Železný and others)."], "members": [{"member": "K", "note": "Its own record lists a doubt.", "r²SCAN+rVV10": 5.7, "PBEsol": 6.0}, {"member": "Na", "note": "Its own record lists a doubt.", "LDA": 6.3}]}, {"quantity": "the permittivity between fields of ±1 MV/cm along the most polarisable axis", "methods_and_checks": ["DFT in VASP at 0 K, in small ordered cells, from structures that the learned potential PET-MAD proposed. Each functional has its own relaxations. Of the checks against measurements that bear on such cells, r²SCAN+rVV10 passed none and missed 1, as the members' records say. A doped cell is one arrangement in one shape of cell, either of which can decide the sign of a change."], "members": [{"member": "K", "note": "Its own record lists a doubt.", "PBEsol": 176.0}, {"member": "Na", "note": "The field switches it in PBEsol. Its own record lists a doubt.", "LDA": 132.0}]}, {"quantity": "the gap, in eV", "methods_and_checks": ["DFT in VASP at 0 K, in small ordered cells, from structures that the learned potential PET-MAD proposed. Each functional has its own relaxations, but for the hybrids and any G₀W₀, which are on the r²SCAN+rVV10 structures. Of the checks against measurements that bear on such cells, HSE06 passed 1 and missed none, as the members' records say. A doped cell is one arrangement in one shape of cell, either of which can decide the sign of a change."], "members": [{"member": "K", "note": "Its own record lists a doubt.", "r²SCAN+rVV10": 2.72, "PBEsol": 2.37, "LDA": 2.33, "HSE06": 3.88, "dielectric-dependent hybrid": 3.85}, {"member": "Na", "note": "Its own record lists a doubt.", "r²SCAN+rVV10": 2.88, "PBEsol": 2.5, "LDA": 2.48, "HSE06": 4.05, "dielectric-dependent hybrid": 4.02}], "agreement": {"margin": 0.02, "all methods": {"on_each_member's_sign": {"agree": 2, "disagree": 0}, "on_each_pair's_order": {"agree": 1, "disagree": 0}}, "PBEsol against r²SCAN+rVV10": {"on_each_member's_sign": {"agree": 2, "disagree": 0}, "on_each_pair's_order": {"agree": 1, "disagree": 0}, "mean_difference": -0.365, "mean_absolute_difference_as_percent_of_the_mean_size": 13.0, "mean_absolute_difference_in_changes_between_members_as_percent_of_their_mean_size": 18.7}, "LDA against r²SCAN+rVV10": {"on_each_member's_sign": {"agree": 2, "disagree": 0}, "on_each_pair's_order": {"agree": 1, "disagree": 0}, "mean_difference": -0.395, "mean_absolute_difference_as_percent_of_the_mean_size": 14.1, "mean_absolute_difference_in_changes_between_members_as_percent_of_their_mean_size": 6.2}, "HSE06 against r²SCAN+rVV10": {"on_each_member's_sign": {"agree": 2, "disagree": 0}, "on_each_pair's_order": {"agree": 1, "disagree": 0}, "mean_difference": 1.16, "mean_absolute_difference_as_percent_of_the_mean_size": 41.6, "mean_absolute_difference_in_changes_between_members_as_percent_of_their_mean_size": 6.3}, "dielectric-dependent hybrid against r²SCAN+rVV10": {"on_each_member's_sign": {"agree": 2, "disagree": 0}, "on_each_pair's_order": {"agree": 1, "disagree": 0}, "mean_difference": 1.13, "mean_absolute_difference_as_percent_of_the_mean_size": 40.5, "mean_absolute_difference_in_changes_between_members_as_percent_of_their_mean_size": 6.2}}}]}